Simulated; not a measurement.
{"formula": "La2N2Se", "space_group": "C2/c", "property": "surface energy and band edges", "of": {"face": "(3 1 -1)", "termination": "N, with La at 0.46 Å beneath it as cut"}, "method": {"name": "r²SCAN on a slab, with HSE06 for the band edges that are marked so", "program": "dft", "known_error": "In our tests on ten faces, ionisation energies were on average 0.4 eV off in HSE06 and 0.8 in r²SCAN, and up to 1.1 and 1.7 too low (MgO), and seven faces' affinities 0.3 and 0.4 eV off on average, and up to 0.9 and 1.2; the surface energy is untested."}, "notes": ["The cut breaks 8.9 La–N (2.29 to 2.88 Å) and 6.0 La–Se (3.13 to 3.18 Å) bonds per nm², for the two new faces together.", "The slab is bare and stoichiometric. A learned potential (PET-OMat) chose its cut and starting positions, from which r²SCAN relaxed it, with its middle held. A reconstruction may have been missed."], "structure": {"cell": {"a": 14.236, "b": 4.257, "c": 6.76, "beta": 100.94}, "sites": [["La", "8f", 0.1474, 0.2162, 0.148], ["N", "8f", 0.2226, 0.3677, 0.5305], ["Se", "4e", 0, 0.7237, 0.25]], "relaxed_in": "r²SCAN", "starting_structure": "a calculated one from the Alexandria database", "slab": {"atoms": 60, "thickness_A": 18.0, "surface_cell": {"a": 7.99, "b": 9.09, "gamma": 67.7}}}, "values": {"surface_energy_J_per_m2": 0.63, "ionisation_energy_eV": 2.91, "electron_affinity_eV": 2.05, "ionisation_energy_hse06_eV": 3.14, "electron_affinity_hse06_eV": 1.87, "gap_at_face_eV": 0.86, "tensile_surface_stress_averaged_over_directions_N_per_m": 1.3, "outer_atoms_move_out_from_slab_middle_A": {"N": -0.04}}, "ground_state": {"method": "r²SCAN", "program": "dft", "energy_above_hull_meV_per_atom": 0, "magnetic_order": "none"}, "notes_on_the_results": {"notes": ["The remaining notes are on the crystal's structure and ground state.", "At its size, the gap in r²SCAN is typically 20 to 40% too narrow, by our tests, and can be under half the real one."]}, "run_times": {"this_property": ["The learned potential PET-OMat, first guess at the structure, which DFT may not use (10 atoms): 11 s on 4 vCPUs (AMD EPYC).", "The learned potential PET-OMat, screening and relaxations of candidate slabs, 3 runs (at most 128 atoms): from 73 s (1 face) to 11 min (15 faces) on 16 vCPUs (AMD EPYC), summing to 13 min.", "r²SCAN relaxation in a fixed cell, 9 runs (cell with vacuum): from 21 s (20 atoms, 18 k-points, 7 steps) to 81 s (60 atoms, 12 k-points, 7 steps) on 16 vCPUs (AMD EPYC), summing to 7.1 min.", "r²SCAN single point, 12 runs: from 15 s (20 atoms, 84 k-points) to 63 s (30 atoms, 104 k-points, cell with vacuum) on 16 vCPUs (AMD EPYC), summing to 6.9 min.", "r²SCAN single point, 4 runs: from 29 s (10 atoms, 192 k-points) to 39 s (40 atoms, 4 k-points, cell with vacuum) on 4 vCPUs (AMD EPYC), summing to 2.1 min.", "r²SCAN single point with band energies, 3 runs (60 atoms, cell with vacuum): from 95 s (16 k-points, bands at 17 k-points) to 1.8 min (14 k-points, bands at 21 k-points) on 16 vCPUs (AMD EPYC), summing to 5.2 min.", "r²SCAN single point with band energies, 2 runs (10 atoms, bands at 1 k-point): 12 s (80 k-points) and 14 s (135 k-points) on 4 vCPUs (AMD EPYC).", "HSE06 single point with band energies (10 atoms, 80 k-points, bands at 3 k-points): 26 s on 16 vCPUs (AMD EPYC).", "HSE06 single point, 4 runs (cell with vacuum): from 50 s (20 atoms, 15 k-points) to 3.6 min (40 atoms, 8 k-points) on 16 vCPUs (AMD EPYC), summing to 7.3 min.", "Together these used 11 vCPU-hours.", "These runs were for 4 cuts of its faces together."]}}